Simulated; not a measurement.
{"formula": "AgBiO(SeO4)", "space_group": "C2/c", "property": "refractive index and optical absorption", "method": {"name": "r²SCAN with spin–orbit coupling, by independent particles, with the shift that would give HSE06's gap without the coupling, and without excitons, local fields or phonons", "program": "dft", "known_error": "In our tests it missed 15 measured gaps of compounds of Tl, Pb or Bi by 0.4 eV on average, mostly too low, and eight refractive indices were 4% too high."}, "notes": ["Each transition is smeared by 0.1 eV, which limits how well an onset is placed.", "Local fields, which are strong in a molecule or a molecular ion, would lower the index most along its bonds, and can halve the birefringence.", "The remaining notes are on the crystal's structure and ground state.", "r²SCAN puts Cu's and Ag's filled d levels too high, so such a compound's gap is typically 0.8 to 1.5 eV too narrow, and can close.", "With spin–orbit coupling a gap in r²SCAN is usually too narrow, so it needn't be nearer the real one than the gap without."], "caution": "Some of these results are doubtful; see the notes after them.", "structure": {"cell": {"a": 7.88, "b": 9.309, "c": 8.141, "beta": 116.94}, "sites": [["Ag", "4e", 0, 0.323, 0.25], ["Bi", "4a", 0, 0, 0], ["Se", "4e", 0, 0.6623, 0.25], ["O", "4e", 0, 0.0947, 0.25], ["O", "8f", 0.0931, 0.2374, 0.6445], ["O", "8f", 0.1621, 0.4478, 0.9007]], "relaxed_in": "r²SCAN", "starting_structure": "a calculated one from the Alexandria database"}, "values": {"refractive_index_at_long_wavelengths": 2.19, "electronic_permittivity": 4.83, "refractive_index_at_589_nm": 2.37, "refractive_index_at_589_nm_by_polarisation": {"at 10° from a": 2.16, "along b": 2.18, "nearly perpendicular to the ab plane": 2.72}, "birefringence_at_long_wavelengths": 0.415, "birefringence_at_589_nm": 0.563, "abbe_number": null, "onset_of_direct_absorption_at_1_per_μm_eV": 1.68, "onset_above_band_gap_eV": 0.16, "onset_of_direct_absorption_at_10_per_μm_eV": 2.25, "direct_absorption_at_589_nm_per_μm": 9.4, "efficiency_of_an_ideal_solar_cell_0.5_μm_thick_by_direct_absorption_percent": 25.8}, "ground_state": {"method": "r²SCAN", "program": "dft", "energy_above_hull_meV_per_atom": 126, "magnetic_order": "none"}, "notes_on_the_results": {"notes": ["Every transition is moved up by 0.72 eV, which without the coupling would make the least direct gap 1.86 eV, as in HSE06. The coupling narrows r²SCAN's least direct gap by 0.22 eV, to 0.92 eV, which the shift makes 1.64 eV. It narrows r²SCAN's band gap by 0.22 eV, and the same change turns the 1.74 eV in HSE06 into 1.52 eV.", "The absorption at 589 nm is rough: near that height above the edge, a sum on this k-mesh without the coupling is up to 20% off the converged absorption. The absorption that is given below without the coupling is the converged one.", "Some polarisation reaches 1 per μm at 1.64 eV, and at 2.66 eV all of them do, a spread of 1.02 eV. The first polarisation lies at 18° from c and the last along b, 90° apart.", "Up to 9 eV, the mean ε₂, smoothed by 0.1 eV, has peaks of 2.2 at 2.1 eV, 2.2 at 3.2 eV, 3.7 at 6.5 eV and 3.1 at 8.5 eV.", "Light of 589 nm lies above the direct gap, so the index there is the real part of a complex one, which we haven't tested and which can change fast with the wavelength. The mean index doesn't rise from 656 nm to 486, where it is 2.54 and 2.20, so it has no Abbe number.", "The mean indices, the absorption, its onsets and the efficiency are from n and k averaged over the three principal polarisations, whose permittivities are the eigenvalues of the complex tensor. The electronic permittivity is the mean of those eigenvalues in the static limit, and so needn't be the mean index squared. At 589 nm the three polarisations have indices of 2.18, 2.19 and 2.73, and coefficients 4πk/λ of 0.48, 2.4 and 25 per μm. The principal polarisations aren't all linear here, so their indices differ from those of linear ones, which give the birefringence. The onsets that are given for single polarisations are for linear ones, which needn't be these. Where the polarisations differ much, a real film or powder can be far from their mean, depending on its grains' size and orientation.", "Sunlight (AM1.5G) offers 28.4 mA/cm² above the band gap of 1.52 eV, of which a film 500 nm thick on a mirror, with no reflection at its front, absorbs 23.1 by direct transitions. With only the radiative loss of a perfect absorber with that gap, a film's efficiency would be 25.8%.", "Without the coupling, by the same functional and shift, absorption would reach 1 per μm at 1.98 eV, which is 0.24 eV above its band gap of 1.74 eV; the spread between polarisations would be 1.15 eV; at 589 nm the absorption would be 2.1 per μm and the index 2.31; a film's efficiency would be 20.3%."]}, "run_times": {"this_property": ["r²SCAN single point (16 atoms, 36 k-points): 10 s on 4 vCPUs (AMD EPYC).", "HSE06 single point with band energies (16 atoms, 63 k-points, bands at 5 k-points): 39 s on 16 vCPUs (AMD EPYC).", "r²SCAN+SOC single point with band energies (16 atoms, 36 k-points, with a search for the band edges over many further k-points): 28 s on 16 vCPUs (AMD EPYC).", "r²SCAN+SOC single point with independent-particle optics (16 atoms, 180 k-points, 1,440-point k-mesh for the optics, 270 bands): 13 min on 16 vCPUs (AMD EPYC).", "r²SCAN single point with independent-particle optics (16 atoms, 180 k-points, 1,440-point k-mesh for the optics, 135 bands): 83 s on 16 vCPUs (AMD EPYC).", "r²SCAN single point with independent-particle optics (16 atoms, 64 k-points, 32-point k-mesh for the optics, 135 bands, k·p interpolation between the k-points): 65 s on 4 vCPUs (AMD EPYC).", "Together these used 4.2 vCPU-hours."]}}